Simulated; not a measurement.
{"material": "amorphous Al₇₀Si₃₀ oxynitride with 39% N", "family": "silicate glasses and oxynitrides", "design": {"base": "Al", "second": "Si", "second_percent": 30, "third": null, "third_percent": 0, "fourth": null, "fourth_percent": 0, "nitrogen": 39}, "nominal_atomic_percent": {"Al": 29.4, "N": 22.62, "O": 35.38, "Si": 12.6}, "method": "One cell of this glass, which learned potentials quenched from the melt and DFT then relaxed. One cell's values scatter about the glass's. Springs kept the hot anions from pairing. So fast a quench leaves more disorder than a real glass has, and the composition may really crystallise or unmix. VASP then calculated the cells in r²SCAN+rVV10 at one k-point, without spin. A cell counts as relaxed if no force is over 0.15 eV/Å. A learned potential proposes how the ions follow a strain or a field, and directions in which it slides are pinned. That can leave one cell's modulus a fifth too high. The moduli are Voigt's averages, an upper bound. Neighbours are counted within 1.32 times the cation's usual distance to its three nearest anions, and their means are over the cations. The mean bond length averages each kind of bond's median. The formation energy is from the elements' crystals and molecules, whose runs had their own cutoff and k-meshes, with no correction. The electrons' responses are plain r²SCAN's. The spectrum is of independent electrons on a finer mesh, with the empty bands raised by HSE06's shift. Tauc's line is fitted where α is 30,000 to 200,000 per cm, and no gap is given where it ends well below the cells' lowest transitions. The index is at 633 nm, from ε∞ in a finite field, with that spectrum's dispersion.", "check_against_measurements": {"summary": "Against measurements on dense films and bulk glasses of oxides and oxynitrides, this method's mean error, and its root-mean-square error in a change, were: density 1% low and 5% (45 cases); Young's modulus 18% low and 21% (29 cases); index 1% high and 3% (34 cases); dielectric constant κ 3% low and 37% (76 cases); Tauc gap 13% low and 23% (31 cases, and 1 with no value). Over amorphous materials of all sorts, they were 1% high and 2% for 50 bond lengths, and 1% high and 13% for 53 coordination numbers. No formation energy or thermal conductivity was compared.", "properties": {"density": {"bar": "met", "least_change_taken_as_resolved": "12%"}, "Young's modulus": {"bar": "missed, with an error in a change of 21% (23% among films), against a bar of 11% and 64% for predicting no change", "least_change_taken_as_resolved": "26%"}, "refractive index": {"bar": "missed, with an error in a change of 4.1% among films, against a bar of 3.5% and 19% for predicting no change", "least_change_taken_as_resolved": "7%"}, "dielectric constant κ": {"bar": "missed, with an error in a change of 37% (45% among films), against a bar of 15% and 90% for predicting no change", "least_change_taken_as_resolved": "57%"}, "Tauc gap": {"bar": "missed, with an error in a change of 23%, against a bar of 9% and 39% for predicting no change", "least_change_taken_as_resolved": "26%"}, "mean bond length": {"bar": "missed, with an error in a change of 2.7% among films, against a bar of 2% and 22% for predicting no change", "least_change_taken_as_resolved": "4%"}, "mean coordination number": {"bar": "missed, with an error in a change of 13% (15% among films), against a bar of 10% and 69% for predicting no change", "least_change_taken_as_resolved": "17%"}}}, "atoms_in_the_cell": {"Al": 30, "N": 22, "O": 36, "Si": 12}, "density_g_per_cm3": 3.08, "youngs_modulus_gpa": 188.665, "mean_coordination": 4.333, "mean_bond_length_angstrom": 1.809, "formation_energy_ev_per_atom": -2.358, "static_dielectric_constant": 9.45, "refractive_index": 1.823, "tauc_gap_ev": 4.455, "bulk_modulus_gpa": 140.176, "shear_modulus_gpa": 73.947, "electronic_dielectric_constant": 3.249, "hse06_gap_between_levels_at_gamma_ev": 4.045, "failures": [], "structure_from_the_learned_potential": {"cubic_cell_side_angstrom": 10.316, "positions_angstrom": {"Al": [[1.026, 0.936, 6.954], [1.252, 6.176, 1.803], [3.545, 2.423, 7.884], [5.26, 6.803, 6.799], [4.823, 9.461, 0.904], [8.669, 7.505, 10.048], [3.825, 0.358, 3.617], [9.916, 7.533, 7.148], [0.187, 5.335, 4.635], [1.472, 4.294, 6.962], [5.928, 3.723, 1.105], [3.287, 5.656, 4.475], [0.964, 8.294, 10.25], [2.26, 8.196, 7.292], [2.871, 2.873, 5.018], [0.029, 5.289, 9.025], [6.888, 1.083, 2.505], [6.038, 8.974, 8.613], [5.751, 1.547, 5.445], [7.969, 3.351, 3.856], [3.054, 4.002, 2.343], [9.167, 2.997, 7.698], [8.652, 5.672, 2.314], [0.791, 9.193, 4.633], [9.491, 0.335, 1.047], [3.444, 5.646, 8.778], [0.6, 3.183, 2.715], [5.801, 3.676, 8.172], [5.814, 4.72, 4.644], [7.58, 5.568, 7.796]], "N": [[2.294, 9.589, 3.703], [8.365, 1.602, 0.266], [5.78, 0.77, 0.842], [5.989, 8.447, 6.881], [8.752, 8.931, 7.046], [3.086, 5.892, 2.688], [7.545, 8.123, 4.471], [2.38, 10.036, 7.508], [1.842, 5.011, 5.326], [2.045, 2.533, 6.767], [4.401, 9.133, 9.435], [2.288, 7.893, 1.262], [7.305, 0.418, 5.733], [7.109, 0.196, 8.704], [8.078, 7.34, 1.696], [8.97, 6.455, 8.522], [3.438, 1.47, 9.464], [4.23, 3.117, 1.359], [0.75, 9.813, 0.981], [3.478, 0.231, 1.69], [5.122, 7.826, 1.692], [7.511, 5.289, 3.76]], "O": [[1.737, 5.199, 8.507], [6.214, 2.898, 9.774], [9.22, 9.2, 9.722], [3.55, 6.958, 7.492], [5.632, 0.565, 3.641], [6.82, 7.751, 9.859], [2.12, 2.733, 3.422], [1.055, 8.032, 5.988], [10.3, 2.077, 1.542], [8.873, 4.311, 1.276], [3.912, 1.428, 5.043], [9.064, 2.464, 6.04], [9.412, 6.415, 5.569], [9.824, 1.037, 8.065], [0.056, 0.379, 5.441], [10.275, 6.152, 3.029], [8.455, 1.582, 3.717], [6.892, 2.921, 2.375], [9.884, 3.538, 9.434], [9.892, 8.774, 3.468], [6.542, 3.151, 5.008], [4.143, 4.018, 4.241], [4.008, 4.039, 8.346], [7.583, 3.805, 7.864], [0.14, 6.62, 0.3], [1.38, 4.36, 1.613], [5.196, 2.269, 7.128], [10.09, 4.445, 7.237], [3.737, 6.033, 0.093], [9.788, 3.828, 3.904], [4.801, 6.155, 5.202], [5.814, 5.61, 8.153], [8.064, 9.963, 2.122], [7.011, 5.969, 6.155], [6.333, 5.43, 0.995], [0.99, 7.898, 8.493]], "Si": [[7.321, 9.068, 6.017], [9.305, 2.958, 0.529], [8.788, 1.101, 5.265], [8.729, 10.06, 8.325], [2.067, 9.516, 1.995], [6.454, 7.04, 1.034], [8.381, 8.573, 2.986], [3.362, 10.253, 8.826], [7.891, 6.508, 4.902], [4.121, 1.572, 0.75], [3.688, 6.914, 1.445], [6.85, 1.319, 9.932]]}}, "structure_relaxed_by_dft": {"cubic_cell_side_angstrom": 10.306, "positions_angstrom": {"Al": [[1.024, 0.932, 6.951], [1.261, 6.174, 1.808], [3.54, 2.406, 7.864], [5.272, 6.791, 6.789], [4.825, 9.46, 0.913], [8.672, 7.502, 10.051], [3.825, 0.35, 3.622], [9.902, 7.518, 7.146], [0.182, 5.321, 4.643], [1.486, 4.296, 6.971], [5.928, 3.723, 1.103], [3.282, 5.651, 4.476], [0.974, 8.28, 10.249], [2.258, 8.184, 7.287], [2.847, 2.864, 5.011], [0.038, 5.294, 9.024], [6.888, 1.082, 2.51], [6.016, 8.956, 8.611], [5.743, 1.537, 5.437], [7.966, 3.339, 3.858], [3.054, 3.992, 2.361], [9.169, 3.008, 7.679], [8.656, 5.659, 2.317], [0.788, 9.181, 4.632], [9.475, 0.314, 0.999], [3.463, 5.641, 8.767], [0.595, 3.169, 2.7], [5.794, 3.664, 8.151], [5.794, 4.692, 4.597], [7.571, 5.559, 7.809]], "N": [[2.293, 9.572, 3.708], [8.362, 1.604, 0.232], [5.778, 0.778, 0.845], [5.96, 8.457, 6.871], [8.733, 8.916, 7.049], [3.087, 5.888, 2.687], [7.525, 8.122, 4.461], [2.388, 10.03, 7.496], [1.844, 4.976, 5.316], [2.038, 2.526, 6.759], [4.384, 9.12, 9.442], [2.293, 7.887, 1.267], [7.304, 0.426, 5.743], [7.081, 0.189, 8.696], [8.074, 7.336, 1.697], [8.961, 6.452, 8.532], [3.432, 1.468, 9.456], [4.227, 3.127, 1.355], [0.76, 9.808, 0.967], [3.481, 0.235, 1.698], [5.124, 7.828, 1.703], [7.497, 5.28, 3.766]], "O": [[1.746, 5.207, 8.514], [6.195, 2.899, 9.763], [9.193, 9.212, 9.728], [3.553, 6.95, 7.483], [5.632, 0.569, 3.648], [6.815, 7.744, 9.85], [2.105, 2.706, 3.413], [1.046, 8.021, 5.988], [10.286, 2.072, 1.525], [8.868, 4.32, 1.251], [3.904, 1.431, 5.04], [9.066, 2.477, 6.02], [9.402, 6.411, 5.563], [9.803, 1.037, 8.047], [0.053, 0.372, 5.441], [10.275, 6.147, 3.038], [8.447, 1.571, 3.708], [6.903, 2.919, 2.362], [9.893, 3.533, 9.411], [9.88, 8.782, 3.464], [6.527, 3.142, 4.994], [4.123, 4.006, 4.207], [3.996, 4.032, 8.301], [7.578, 3.794, 7.858], [0.14, 6.622, 0.313], [1.382, 4.36, 1.622], [5.196, 2.248, 7.122], [10.094, 4.459, 7.225], [3.75, 6.033, 0.092], [9.768, 3.831, 3.88], [4.805, 6.115, 5.206], [5.799, 5.6, 8.159], [8.045, 9.955, 2.105], [7.016, 6.011, 6.183], [6.333, 5.427, 0.998], [0.989, 7.896, 8.493]], "Si": [[7.304, 9.068, 6.019], [9.3, 2.956, 0.513], [8.783, 1.101, 5.262], [8.702, 10.055, 8.316], [2.065, 9.51, 2.0], [6.449, 7.037, 1.037], [8.367, 8.572, 2.984], [3.353, 10.239, 8.826], [7.876, 6.508, 4.904], [4.117, 1.581, 0.752], [3.692, 6.909, 1.448], [6.839, 1.322, 9.915]]}}, "run_times": ["melt and quench on the learned potential PET-MAD-S 1.6 (with VASP's single points, to correct its pressure), 6 runs (100 atoms): 4,675 to 6,762 s each on 4 vCPUs (AMD EPYC).", "r²SCAN+rVV10 relaxation in VASP, 6 runs (100 atoms): 251 to 375 s each on 16 vCPUs (AMD EPYC).", "r²SCAN response to a field in VASP, 4 runs (100 atoms): 393 to 906 s each on 16 vCPUs (AMD EPYC, Intel Xeon).", "r²SCAN+rVV10 force constants in VASP, 4 runs (100 atoms): 500 to 599 s each on 16 vCPUs (AMD EPYC).", "r²SCAN+rVV10 elastic constants in VASP, 6 runs (100 atoms): 386 to 773 s each on 16 vCPUs (AMD EPYC, Intel Xeon).", "HSE06 levels in VASP, 4 runs (100 atoms): 74 to 135 s each on 16 vCPUs (AMD EPYC, Intel Xeon).", "r²SCAN optical spectrum in VASP, 4 runs (100 atoms): 216 to 499 s each on 16 vCPUs (AMD EPYC, Intel Xeon)."]}